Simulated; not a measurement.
{"formula": "Au4In3Ga", "space_group": "P2/c", "property": "electric field gradients and quadrupole couplings", "method": {"name": "r²SCAN", "program": "dft", "known_error": "These runs use's own PAW data, which differ from the ground state's."}, "notes": ["The gradients are for atoms at rest. Vzz is the tensor's principal value of largest size. A coupling is the size of eQVzz/h, for the isotope's tabulated quadrupole moment Q (Stone, IAEA, INDC(NDS)-0833, 2021). A site's number counts its element's sites in the structure's order.", "Spin–orbit coupling is left out, which can move the gradients at and beside Au and In. In our tests it moved some heavy elements' by next to nothing, and Bi's in Bi₂Se₃ by over half."], "caution": "Some of these results are doubtful; see the notes after them.", "values": {"sites": {"Au1": {"Vzz_1e21_V_per_m2": -12.3, "asymmetry": 0.33, "Vzz_axis": "towards a neighbouring Au", "isotope": "197Au", "quadrupole_coupling_size_MHz": 162, "highest_NQR_line_MHz": 82.6}, "Au2": {"Vzz_1e21_V_per_m2": -7.76, "asymmetry": 0.82, "Vzz_axis": "at 30° to its shortest bond (to Ga)", "isotope": "197Au", "quadrupole_coupling_size_MHz": 103, "highest_NQR_line_MHz": 56.8}, "In1": {"Vzz_1e21_V_per_m2": 2.3, "asymmetry": 0.89, "isotope": "115In", "quadrupole_coupling_size_MHz": 42.9, "highest_NQR_line_MHz": 6.67}, "In2": {"Vzz_1e21_V_per_m2": 7.99, "asymmetry": 0.4, "isotope": "115In", "quadrupole_coupling_size_MHz": 149, "highest_NQR_line_MHz": 24.5}, "In3": {"Vzz_1e21_V_per_m2": -3.65, "asymmetry": 0.82, "isotope": "115In", "quadrupole_coupling_size_MHz": 68.2, "highest_NQR_line_MHz": 10.7}, "Ga": {"Vzz_1e21_V_per_m2": 2.09, "asymmetry": 0.4, "isotope": "69Ga", "quadrupole_coupling_size_MHz": 8.64, "highest_NQR_line_MHz": 4.43}}}, "structure": {"cell": {"a": 6.717, "b": 8.451, "c": 6.443, "beta": 113.68}, "sites": [["Au", "4g", 0.2963, 0.1578, 0.0657], ["Au", "4g", 0.2235, 0.3594, 0.4352], ["In", "2e", 0, 0.0559, 0.25], ["In", "2e", 0, 0.6434, 0.25], ["In", "2f", 0.5, 0.8578, 0.25], ["Ga", "2f", 0.5, 0.4531, 0.25]], "relaxed_in": "r²SCAN", "starting_structure": "a calculated one from the Alexandria database"}, "ground_state": {"method": "r²SCAN", "program": "dft", "energy_above_hull_meV_per_atom": 49, "magnetic_order": "none"}, "notes_on_the_results": {"notes": ["By Löwdin's projections in the DFT code, Au1's d orbitals hold 9.65 electrons, and dxy + dx²−y² − (dxz + dyz)/2 − dz² is +0.01, with z along the axis of Vzz; Au2's d orbitals hold 9.64 electrons, and dxy + dx²−y² − (dxz + dyz)/2 − dz² is +0.01, with z along the axis of Vzz. These counts move charge from anions to cations, so they compare only between sites with like neighbours, and to about 0.03 electron. A positive imbalance makes Vzz more positive, but uneven p orbitals, which aren't counted, often outweigh it.", "The gradient at Au1 and Au2 is less sure than the known error says. Those of linear gold(I) were 11 to 38% too small, and those of square-planar gold(III) up to 1.9 mm/s off, most of all where the measured one is near zero.", "At In1, In2, In3 and Ga, a coarser mesh of k-points may change the gradient by up to a quarter, or by 0.04 × 10²¹ V/m² where it is small.", "Where the asymmetry is near 1, Vzz's sign and axis say little.", "The remaining notes are on the crystal's structure and ground state.", "The crystal's relaxation moved far from the starting structure."]}, "run_times": {"this_property": ["r²SCAN single point with electric field gradients (16 atoms, 600 k-points): 41 s on 16 vCPUs (Intel Xeon).", "r²SCAN single point with electric field gradients on a coarser k-mesh as a check (16 atoms, 280 k-points): 3.6 min on 4 vCPUs (Intel Xeon).", "r²SCAN single point (16 atoms, 280 k-points): 52 s on 16 vCPUs (Intel Xeon).", "Together these used 39 vCPU-minutes."]}}